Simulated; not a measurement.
{"formula": "KAgTiF6", "space_group": "P312", "property": "relaxed structure and formation energy", "method": {"name": "r²SCAN", "program": "dft", "known_error": "On oxides and halides in our tests, it missed measured formation enthalpies by 0.07 eV per atom and volumes by 1% on average. Its competing phases and elements may have used any of our builds. Put on one zero, their energies agreed within 0.13 meV per atom in nine of ten, but about one magnetic run in fifty ended in another state."}, "notes": ["A learned potential took the relaxation's first steps, and DFT finished it. No distortion of lower symmetry was looked for, except any that an order of spins or orbitals brings, so the crystal may be unstable against one.", "The hull is built from a list of measured and predicted phases of these elements, in the same method. Most of those were relaxed by a learned potential and then loosely by DFT, which in a few left the potential's cell as it was.", "In our tests the cohesive energies of 22 transition metals missed by 0.4 eV per atom on average, and a compound carries its elements' errors in proportion.", "The formation energy is relative to bcc K, fcc Ag, ω-Ti (lower in r²SCAN than its usual form) and F₂ molecules.", "Our list of phases has no other structure of this formula, so none was compared.", "r²SCAN puts Cu's and Ag's filled d levels too high, so such a compound's gap is typically 1 to 2 eV too narrow, and can close."], "structure": {"cell": {"a": 5.915, "c": 5.112}, "sites": [["K", "1a", 0, 0, 0], ["Ag", "1d", "1/3", "2/3", 0.5], ["Ti", "1f", "2/3", "1/3", 0.5], ["F", "6l", 0.4071, 0.0698, 0.7081]], "relaxed_in": "r²SCAN", "before_relaxation": {"source": "a calculated one from the Alexandria database", "space_group": "P312", "cell": {"a": 6.01, "c": 5.188}, "sites": [["K", "1a", 0, 0, 0], ["Ag", "1d", "1/3", "2/3", 0.5], ["Ti", "1f", "2/3", "1/3", 0.5], ["F", "6l", 0.4082, 0.0708, 0.7073]]}}, "values": {"formation_energy_eV_per_atom": -3.037, "energy_above_hull_meV_per_atom": 31, "cohesive_energy_eV_per_atom": 4.56, "band_gap_eV": 2.94, "gap_is_direct": false, "least_direct_gap_eV": 2.96, "density_g_per_cm3": 3.31, "volume_Å3_per_atom": 17.21, "magnetic_order": "none", "dimensions_of_bonding": 3, "is_polar": false, "nearest_neighbours_Å": {"Ti–F": 1.88, "Ag–F": 2.44, "K–F": 2.68}, "neighbours": {"K": "6 F at 2.68 Å [KF₆ octahedron, angles 78 to 100°]", "Ag": "6 F at 2.44 Å", "Ti": "6 F at 1.88 Å [TiF₆ octahedron]", "F": "1 Ti at 1.88 Å, 1 Ag at 2.44 Å and 1 K at 2.68 Å"}, "shortest_distances_of_other_pairs_Å": {"Ag–Ti": 3.41}, "lowest_mixture_of_other_formulas": [{"formula": "Ag2TiF6", "space_group": "P-31m", "share_of_atoms": 0.5, "formation_energy_eV_per_atom": -2.602, "structure_is_by_analogy": true}, {"formula": "K2TiF6", "space_group": "P-3m1", "share_of_atoms": 0.5, "formation_energy_eV_per_atom": -3.534, "structure_is_from": "the Materials Project"}], "energy_above_that_mixture_meV_per_atom": 31}, "notes_on_the_results": {"notes": ["Through its 6 F, Ag shares edges with 3 Ti. Through its 6 F, Ti shares edges with 3 Ag. That count leaves out K.", "No moments survive from a start with parallel spins.", "The band gap is indirect, from A to Γ. The least direct gap lies at a point near k = (0, 0, 0.19). Here k is in the reciprocal axes of the conventional cell."]}, "run_times": {"relaxation_and_ground_state": ["The learned potential PET-MAD, first guess at the structure, which DFT may not use (9 atoms): 14 s on 4 vCPUs (AMD EPYC).", "r²SCAN single point, 2 runs (9 atoms): 11 s (80 k-points, spin-polarised) and 18 s (324 k-points) on 4 vCPUs (Intel Xeon).", "r²SCAN relaxation (9 atoms, 80 k-points, 7 steps): 18 s on 4 vCPUs (Intel Xeon).", "r²SCAN single point with band energies, 2 runs (9 atoms, 80 k-points): 13 s (bands at 13 k-points) and 20 s (bands at 67 k-points) on 4 vCPUs (Intel Xeon).", "Together these used 6.3 vCPU-minutes."]}}